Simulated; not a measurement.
{"formula": "La3Al4Ge6", "space_group": "P-3m1", "property": "surface energy and work function", "of": {"face": "(1 0 -1 0)", "termination": "half a plane of La, with Al2Ge3 at 1.24 Å beneath it as cut"}, "method": {"name": "r²SCAN on a slab", "program": "dft", "known_error": "In our r²SCAN tests, work functions were 0.2 eV too low on average and up to 0.7 (37 faces of 16 crystals), and five elements' mean surface energies within 21% of measurement; compounds' are untested."}, "notes": ["The surface stress is rough: in our test on one face of a metal, it went from 0.8 to 1.9 N/m with the mesh and the thickness.", "The cut leaves half of one plane on each side, and a face that ends in a whole plane can have very different values.", "The cut breaks 13.8 La–Ge (3.14 to 3.39 Å), 8.8 La–Al (3.57 to 3.63 Å), 5.0 Al–Ge (2.57 Å) and 1.3 Ge–Ge (2.51 Å) bonds per nm², besides 2.5 Al–Al (3.13 Å) contacts, for the two new faces together.", "The slab is bare and stoichiometric. A learned potential (PET-OMat) chose its cut and starting positions, from which r²SCAN relaxed it. A reconstruction may have been missed, and no other thickness was tried."], "caution": "Some of these results are doubtful; see the notes after them.", "structure": {"cell": {"a": 4.308, "c": 18.486}, "sites": [["La", "1a", 0, 0, 0], ["La", "2c", 0, 0, 0.3844], ["Al", "2d", "1/3", "2/3", 0.1385], ["Al", "2d", "1/3", "2/3", 0.7585], ["Ge", "2d", "1/3", "2/3", 0.2776], ["Ge", "2d", "1/3", "2/3", 0.5087], ["Ge", "2d", "1/3", "2/3", 0.8964]], "relaxed_in": "r²SCAN", "starting_structure": "a guess, made by putting other elements into another crystal's structure, and relaxing or resizing it with learned potentials", "slab": {"atoms": 78, "thickness_A": 11.2, "surface_cell": {"a": 8.62, "b": 18.49, "gamma": 90.0}}}, "values": {"surface_energy_J_per_m2": 0.94, "work_function_eV": 2.84, "tensile_surface_stress_averaged_over_directions_N_per_m": 0.9, "outer_atoms_move_out_from_slab_middle_A": {"La": {"least": -0.34, "greatest": -0.19}}}, "ground_state": {"method": "r²SCAN", "program": "dft", "energy_above_hull_meV_per_atom": 3, "magnetic_order": "none"}, "notes_on_the_results": {"notes": ["Another cut of this face gives 0.93 J/m², as the mean of its two sides.", "Another cut of this face, which the learned potential puts about as low or lower, wasn't calculated to the end or failed a check."]}, "run_times": {"this_property": ["The learned potential PET-OMat, first guess at the structure, which DFT may not use (13 atoms): 9 s on 4 vCPUs (Intel Xeon).", "The learned potential PET-OMat, screening and relaxations of candidate slabs, 3 runs (at most 112 atoms): from 26 s (1 face) to 5.5 min (15 faces) on 16 vCPUs (AMD EPYC), summing to 7.5 min.", "r²SCAN relaxation in a fixed cell, 5 runs (cell with vacuum): from 8 s (13 atoms, 81 k-points, 4 steps) to 4.0 min (78 atoms, 10 k-points, 7 steps) on 16 vCPUs, summing to 9.0 min.", "r²SCAN single point, 8 runs: from 7 s (13 atoms, 676 k-points) to 4.2 min (26 atoms, 378 k-points) on 16 vCPUs, summing to 13 min.", "r²SCAN single point (13 atoms, 169 k-points, cell with vacuum): 38 s on 4 vCPUs (Intel Xeon).", "Together these used 7.9 vCPU-hours.", "These runs were for 5 cuts of its faces together."]}}